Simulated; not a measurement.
{"step": "chain-C6* → CCCC* + C2*", "abbreviations": {"chain-C6": "a chain of bare carbon atoms, C6"}, "face": "Rh(111)", "about": "Part of a survey of atoms and small clusters of C, B, Si and P, some with N or O, which a precursor or co-reactant might leave in the thermal atomic layer deposition of Rh on itself. The slab was cut from the crystal at rev-vdW-DF2's lattice (a = 3.811 Å), and is 6.6 Å thick, with its lowest 50% of atoms held. In rev-vdW-DF2's tests of this slab with Cl, CO and an adatom, a finer k-mesh than the energies' moved an energy of adsorption by up to 0.01 eV (0.6%), a wider cell (where the site was the same) by 0.04 eV (2.1%), and more held layers by 0.06 eV (3.0%), where the percentages are of those energies' mean size. The clean slab has no moment in rev-vdW-DF2, but r²SCAN+rVV10 has a magnetic state that is 3 meV an atom lower, which isn't used.", "method": "Plane-wave PAW DFT in our DFT code. rev-vdW-DF2 made the structures and vibrations, from starts that learned potentials proposed, and r²SCAN+rVV10, optB88-vdW and RPBE are single points on those structures. optB88-vdW is close kin to rev-vdW-DF2, so their agreement shows little, and RPBE has no dispersion, so it binds large fragments too weakly. A star marks what is adsorbed. Each fragment is alone in its cell on a clean face, where a film that grows is crowded and rough. Energies are electronic, with no zero-point energy unless they say so. The slab is Rh64, with its lowest 32 atoms held, in a cell of 1.01 nm² by 22.5 Å, with a dipole correction. Its k-mesh is 2×2 shifted for structures and 3×3 shifted for energies, which are extrapolated from a Gaussian smearing of 0.2 eV. Each energy had a search for lower electronic states. rev-vdW-DF2's also tested for a magnet, and the other methods have spin only where it found one. Wavenumbers are with the slab held still, so by the reduced mass the stretch of a bond to one of its atoms is too low, by up to about half where that atom is much the lighter. Reactants and products are each at their lowest found, and apart, from runs that aren't among those timed here. Atoms count as bonded within 1.22 times the sum of their covalent radii plus 0.1 Å, and hollows of different stacking aren't told apart.", "search": "The learned potential PET-MAD began 18 scans and 40 guesses with the bonds half made, and refined the lowest, which it also tried at 24 other places. Another learned potential climbed from 32 copies of the lowest tops. DFT tried 4 of the lowest paths, and a lower one may exist. Moves between sites and conformers are taken to be faster than the step. One calculator jumped between all these structures, which is the likely cause of any warning on its trajectory's energy.", "known_errors": ["Against 15 barriers of small molecules on Ru, Rh, Ir and NiAl, derived from measurements (three are those of functionals that match molecular beams, one of them RPBE), the mean absolute error was 0.41 eV (46% of the mean size) in rev-vdW-DF2, 0.50 (55%) in r²SCAN+rVV10, 0.35 (39%) in optB88-vdW and 0.16 (18%) in RPBE. On average rev-vdW-DF2 put the 7 from the gas 0.56 eV (77%) too low, the 5 splittings on the surface 0.29 eV (31%) too low and the 3 recombinations 0.28 eV (22%) too high. In rev-vdW-DF2, 29 differences between them of over 0.2 eV (0.87 on average) were 58% off, and 86% had the right sign. So rev-vdW-DF2 missed our pass mark (0.2 eV and 25%, with differences under 50% off and 85% right in sign). RPBE met it. Trends between faces are barely tested. No measured case had a halogen, a precursor or a large ligand, or was on Mo or a silicide.", "No measured case had B, Si, P, a bare cluster or a C–C scission, and the error in an energy of formation grows with each atom.", "A random 162 steps were searched again on PET-MAD alone, about three times as hard and from another seed. In rev-vdW-DF2 its top was over 0.1 eV lower (about 14% of a typical barrier) in 24, and that much higher in 11. Only 10 of the lower ones were converged saddles that lead to the products, and those were at most 0.5 eV lower.", "As a test of the program alone, VASP made r²SCAN+rVV10 single points on the same structures for 1099 steps of smaller fragments without spin. Its barriers differed from our DFT code's by a mean 0.004 eV (0.6% of their mean size), and by at most 0.03."], "outcome": "The top is a saddle that was converged on DFT's forces, with a negative curvature along its mode. DFT relaxations from its two sides gave the structures before and after it. Those could stop at 0.05 eV/Å, so either may be a shelf and no true minimum.", "top_above_the_reactants_eV": {"rev-vdW-DF2": 1.64, "r²SCAN+rVV10": 1.66, "optB88-vdW": 1.74, "RPBE": 1.67, "range": "0.10 eV, 6% of their mean size (0.10 eV without RPBE)"}, "reaction_energy_eV": {"rev-vdW-DF2": 0.32, "r²SCAN+rVV10": 0.2, "optB88-vdW": 0.42, "RPBE": 0.35, "range": "0.22 eV, 68% of their mean size (0.22 eV without RPBE)", "signs": "agree"}, "rates": {"about": "By transition-state theory, at kT/h over the highest in free energy of the top and the two sides, with no tunnelling, diffusion or count of equivalent paths. Where two fragments meet, a constant is per site, and is to be multiplied by both coverages. The adsorbate's atoms vibrate harmonically on a rigid slab, with imaginary modes and those under 50 cm⁻¹ raised to that, which understates the entropy of what is loosely bound.", "°C": [200, 300, 400], "forward": {"rev-vdW-DF2_zero_point_change_to_the_top_eV": -0.06, "rev-vdW-DF2_prefactor_over_the_top_at_300_°C_per_s": "2.2e+12", "log10_rate_constant_per_s": {"rev-vdW-DF2": [-4.5, -1.6, 0.5], "r²SCAN+rVV10": [-4.7, -1.7, 0.4], "optB88-vdW": [-5.5, -2.4, -0.2], "RPBE": [-4.8, -1.8, 0.3], "range": [1.0, 0.8, 0.7], "range_without_RPBE": [1.0, 0.8, 0.7]}}, "backward": {"rev-vdW-DF2_zero_point_change_to_the_top_eV": -0.02, "rev-vdW-DF2_prefactor_over_the_top_at_300_°C_per_s": "1.2e+13", "log10_rate_constant_per_s": {"rev-vdW-DF2": [-0.7, 1.7, 3.4], "r²SCAN+rVV10": [-2.3, 0.4, 2.3], "optB88-vdW": [-0.8, 1.7, 3.4], "RPBE": [-0.8, 1.7, 3.4], "range": [1.6, 1.3, 1.1], "range_without_RPBE": [1.6, 1.3, 1.1]}}}, "in_rev-vdW-DF2": {"apart": {"chain-C6*": "C to 3 Rh (×2); C to 2 Rh (×2); C to 1 Rh (×2)", "C2*": "C to 3 Rh (×2)", "CCCC*": "C to 3 Rh (×2); C to 1 Rh (×2)"}, "along_the_path": {"before": {"eV_against_the_top_on_the_structures_mesh": -1.01, "parting_C4–C5_Å": 1.38, "bonded": "C to 3 Rh (×4); C to 2 Rh; C to 1 Rh"}, "top": {"eV_against_the_top_on_the_structures_mesh": 0.0, "parting_C4–C5_Å": 2.0, "bonded": "C to 3 Rh (×4); C to 2 Rh (×2)"}, "after": {"eV_against_the_top_on_the_structures_mesh": -0.23, "parting_C4–C5_Å": 2.53, "bonded": "C to 3 Rh (×4); C to 2 Rh (×2)"}}, "at_the_top": {"bonds_to_the_slab_Å": {"C1–Rh(s)": [1.97, 2.06, 2.16], "C2–Rh(s)": [2.15, 2.49], "C3–Rh(s)": [2.14, 2.54], "C4–Rh(s)": [2.03, 2.05, 2.08], "C5–Rh(s)": [2.08, 2.09, 2.25], "C6–Rh(s)": [1.97, 2.08, 2.13]}, "own_bonds_Å": {"C1–C2": 1.35, "C2–C3": 1.34, "C3–C4": 1.36, "C5–C6": 1.37}, "bader_charge_e": -1.35, "bader_charges_e": {"C1": -0.21, "C2": -0.2, "C3": -0.17, "C4": -0.17, "C5": -0.27, "C6": -0.33}, "work_function_eV": {"clean": 5.43, "with_it": 5.37}, "d_band_centre_of_the_bonded_atoms_when_clean_eV": -1.77, "largest_move_of_a_slab_atom_Å": 0.51, "wavenumbers_cm-1": "316i 146 174 232 314 323 331 342 351 368 397 428 448 466 898 1268 1373 1660", "structure_Å": "C1 0.00 0.00 1.40; C2 -0.86 -0.95 1.84; C3 -1.73 -1.96 1.81; C4 -2.54 -2.99 1.43; C5 -2.61 -4.99 1.54; C6 -1.40 -5.61 1.36; Rh(s) -1.41 0.75 0.10; Rh(s) 0.05 -1.66 0.03; Rh(s) 1.35 0.71 0.15; Rh(s) -2.79 -1.54 -0.01; Rh(s) -1.30 -3.93 0.05; Rh(s) -4.07 -3.95 0.51; Rh(s) -2.78 -6.41 0.03; Rh(s) -0.01 -6.31 0.15"}}, "run_times": ["a search for a fragment's poses with the learned potential PET-MAD (70 atoms): 362 s on 16 vCPUs (AMD EPYC).", "a search for a step's saddles with the learned potential PET-MAD (70 atoms): 477 s on 16 vCPUs (AMD EPYC).", "rev-vdW-DF2 search for a saddle and its ends in our DFT code, with the learned potential PET-MAD choosing the steps, 2 runs (70 atoms): 874 to 1,730 s each on 16 vCPUs (AMD EPYC, Intel Xeon).", "rev-vdW-DF2 relaxation of a slab in our DFT code (64 atoms): 27 s on 16 vCPUs (AMD EPYC).", "rev-vdW-DF2 single point on a slab in our DFT code, with a search for lower electronic states, 3 runs (64 to 70 atoms): 21 to 388 s each on 16 vCPUs (AMD EPYC).", "r²SCAN+rVV10 single point on a slab in our DFT code, with a search for lower electronic states, 2 runs (64 to 70 atoms): 103 to 331 s each on 16 vCPUs (AMD EPYC, Intel Xeon).", "optB88-vdW single point on a slab in our DFT code, with a search for lower electronic states, 2 runs (64 to 70 atoms): 43 to 58 s each on 16 vCPUs (AMD EPYC).", "RPBE single point on a slab in our DFT code, with a search for lower electronic states, 2 runs (64 to 70 atoms): 26 to 58 s each on 16 vCPUs (AMD EPYC, Intel Xeon).", "searches for saddles and their ends with a learned potential, and not DFT (70 atoms): 14 s on one shared H100.", "rev-vdW-DF2 force constants of an adsorbate by finite differences in our DFT code (70 atoms): 1,136 s on 16 vCPUs (Intel Xeon)."]}